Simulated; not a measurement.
{"step": "Al(Me-amd)(CH3)2* → Al(CH3)2* + Me-amd*", "abbreviations": {"Me-amd": "N,N'-dimethylacetamidinate, C4H9N2"}, "face": "θ-CuAl₂(101)", "about": "Part of a network of reactions for the thermal atomic layer deposition of CuAl2 on itself. The slab was cut from the crystal at rev-vdW-DF2's lattice (a = 6.044, c = 4.870 Å), and is 6.3 Å thick, with its lowest 42% of atoms held and Al and Cu outermost. In rev-vdW-DF2 its surface energy is 20% above that of the lowest face that was tried, (001), at chemical potentials midway between those of the film's equilibria with its two neighbouring solids. In rev-vdW-DF2's tests of this slab with Cl, CO and an adatom, a finer k-mesh than the energies' moved an energy of adsorption by up to 0.03 eV (2.5%), a wider cell (where the site was the same) by 0.01 eV (1.1%), and more held layers by 0.11 eV (10.4%), where the percentages are of those energies' mean size. By rev-vdW-DF2's static energies this ending would take up more Al even at the film's Al-poor limit, so a lone fragment here binds to a face that would probably be partly covered. The film is taken to be this form of the crystal, though it may grow in another, or be amorphous.", "method": "Plane-wave PAW DFT in our DFT code. rev-vdW-DF2 made the structures and vibrations, from starts that learned potentials proposed, and r²SCAN+rVV10, optB88-vdW and RPBE are single points on those structures. optB88-vdW is close kin to rev-vdW-DF2, so their agreement shows little, and RPBE has no dispersion, so it binds large fragments too weakly. A star marks what is adsorbed. Each fragment is alone in its cell on a clean face, where a film that grows is crowded and rough. Energies are electronic, with no zero-point energy unless they say so. The slab is Al48Cu24, with its lowest 30 atoms held, in a cell of 1.41 nm² by 25 Å, with a dipole correction. Its k-mesh is 2×2 shifted for structures and 3×3 shifted for energies, which are extrapolated from a Gaussian smearing of 0.2 eV. Each energy had a search for lower electronic states. rev-vdW-DF2's also tested for a magnet, and the other methods have spin only where it found one. Wavenumbers are with the slab held still, so by the reduced mass the stretch of a bond to one of its atoms is too low, by up to about half where that atom is much the lighter. Reactants and products are each at their lowest found, and apart, from runs that aren't among those timed here. Free molecules and solids were relaxed in rev-vdW-DF2 too, in cells and meshes of their own, and each method has one cutoff for them and the slab. Atoms count as bonded within 1.22 times the sum of their covalent radii plus 0.1 Å, and hollows of different stacking aren't told apart.", "search": "The learned potential PET-MAD began 32 scans, and refined the lowest, which it also tried at 24 other places. Another learned potential climbed from 32 copies of the lowest tops. DFT tried 3 of the lowest paths, and a lower one may exist. Moves between sites and conformers are taken to be faster than the step. One calculator jumped between all these structures, which is the likely cause of any warning on its trajectory's energy.", "known_errors": ["Against 15 barriers of small molecules on Ru, Rh, Ir and NiAl, derived from measurements (three are those of functionals that match molecular beams, one of them RPBE), the mean absolute error was 0.41 eV (46% of the mean size) in rev-vdW-DF2, 0.50 (55%) in r²SCAN+rVV10, 0.35 (39%) in optB88-vdW and 0.16 (18%) in RPBE. On average rev-vdW-DF2 put the 7 from the gas 0.56 eV (77%) too low, the 5 splittings on the surface 0.29 eV (31%) too low and the 3 recombinations 0.28 eV (22%) too high. In rev-vdW-DF2, 29 differences between them of over 0.2 eV (0.87 on average) were 58% off, and 86% had the right sign. So rev-vdW-DF2 missed our pass mark (0.2 eV and 25%, with differences under 50% off and 85% right in sign). RPBE met it. Trends between faces are barely tested. No measured case had a halogen, a precursor or a large ligand, or was on Mo or a silicide.", "In all 26 whole reactions that were checked against tabulated enthalpies (of metal halides, carbonyls and RuO₄), all four methods put the way from the gaseous precursor to the film too far uphill, by a mean 1.6 to 1.9 eV a molecule (47% to 57% of the mean size). Their spread doesn't show this error, and how it's shared among the steps is unknown.", "A random 162 steps were searched again on PET-MAD alone, about three times as hard and from another seed. In rev-vdW-DF2 its top was over 0.1 eV lower (about 14% of a typical barrier) in 24, and that much higher in 11. Only 10 of the lower ones were converged saddles that lead to the products, and those were at most 0.5 eV lower.", "As a test of the program alone, VASP made r²SCAN+rVV10 single points on the same structures for 1099 steps of smaller fragments without spin. Its barriers differed from our DFT code's by a mean 0.004 eV (0.6% of their mean size), and by at most 0.03."], "outcome": "The top is a saddle that was converged on DFT's forces, with a negative curvature along its mode. DFT relaxations from its two sides gave the structures before and after it. Those could stop at 0.05 eV/Å, so either may be a shelf and no true minimum.", "top_above_the_reactants_eV": {"rev-vdW-DF2": 0.12, "r²SCAN+rVV10": 0.09, "optB88-vdW": 0.16, "RPBE": 0.17, "range": "0.08 eV, 59% of their mean size (0.07 eV without RPBE)"}, "top_above_the_free_molecule_eV": {"rev-vdW-DF2": -1.25, "r²SCAN+rVV10": -1.52, "optB88-vdW": -1.31, "RPBE": 0.31, "range": "1.83 eV, 167% of their mean size (0.27 eV without RPBE)", "signs": "differ, but only by RPBE's"}, "reaction_energy_eV": {"rev-vdW-DF2": 0.19, "r²SCAN+rVV10": 0.26, "optB88-vdW": 0.22, "RPBE": -0.06, "range": "0.32 eV, 175% of their mean size (0.07 eV without RPBE)", "signs": "differ, but only by RPBE's"}, "rates": {"about": "By transition-state theory, at kT/h over the highest in free energy of the top and the two sides, with no tunnelling, diffusion or count of equivalent paths. Where two fragments meet, a constant is per site, and is to be multiplied by both coverages. The adsorbate's atoms vibrate harmonically on a rigid slab, with imaginary modes and those under 50 cm⁻¹ raised to that, which understates the entropy of what is loosely bound.", "°C": [200, 300, 400], "forward": {"rev-vdW-DF2_zero_point_change_to_the_top_eV": -0.03, "rev-vdW-DF2_prefactor_over_the_top_at_300_°C_per_s": "4.4e+12", "log10_rate_constant_per_s": {"rev-vdW-DF2": [11.6, 11.8, 12.0], "r²SCAN+rVV10": [11.6, 12.1, 12.2], "optB88-vdW": [11.2, 11.5, 11.7], "RPBE": [11.0, 11.3, 11.6], "range": [0.6, 0.8, 0.6], "range_without_RPBE": [0.4, 0.6, 0.5]}}, "backward": {"rev-vdW-DF2_zero_point_change_to_the_top_eV": -0.01, "rev-vdW-DF2_prefactor_over_the_top_at_300_°C_per_s": "2.4e+11", "log10_rate_constant_per_s": {"rev-vdW-DF2": [12.2, 12.1, 12.0], "r²SCAN+rVV10": [13.0, 13.0, 12.8], "optB88-vdW": [12.2, 12.0, 11.9], "RPBE": [9.0, 9.4, 9.7], "range": [4.0, 3.6, 3.1], "range_without_RPBE": [0.8, 1.0, 0.9]}}, "from_the_gas": {"about": "Of an ideal gas that is trapped at every collision, and then either leaves or takes this step, on 15 sites a nm².", "collisions_per_site_and_s_at_10_Pa": [6800.0, 6200.0, 5700.0], "log10_chance_per_collision": {"rev-vdW-DF2": [0.0, 0.0, 0.0], "r²SCAN+rVV10": [0.0, 0.0, 0.0], "optB88-vdW": [0.0, 0.0, 0.0], "RPBE": [-10.8, -10.1, -9.5], "range": [10.8, 10.1, 9.5], "range_without_RPBE": [0.0, 0.0, 0.0]}}}, "in_rev-vdW-DF2": {"apart": {"Al(Me-amd)(CH3)2*": "Al to 1 Cu; N to 1 Al", "Al(CH3)2*": "Al to 1 Al and 1 Cu", "Me-amd*": "N to 1 Al (×2)"}, "along_the_path": {"before": {"eV_against_the_top_on_the_structures_mesh": -0.06, "parting_Al1–N20_Å": 2.15, "bonded": "Al to 1 Al and 1 Cu; N to 1 Al (×2); C to 1 Al"}, "top": {"eV_against_the_top_on_the_structures_mesh": 0.0, "parting_Al1–N20_Å": 2.72, "bonded": "Al to 1 Al and 1 Cu; N to 1 Al (×2); C to 1 Al"}, "after": {"eV_against_the_top_on_the_structures_mesh": -0.05, "parting_Al1–N20_Å": 3.4, "bonded": "Al to 1 Al and 1 Cu; N to 1 Al and 1 Cu; C to 1 Al; N to 1 Al"}}, "at_the_top": {"bonds_to_the_slab_Å": {"Al1–Cu(s)": [2.42], "Al1–Al(s)": [3.06], "N14–Al(s)": [2.02], "C15–Al(s)": [2.45], "N20–Al(s)": [2.01]}, "own_bonds_Å": {"Al1–C2": 1.98, "Al1–C6": 1.98, "C10–N14": 1.46, "N14–C15": 1.34, "C15–C16": 1.49, "C15–N20": 1.34, "N20–C21": 1.46}, "bader_charge_e": -0.39, "bader_charges_e": {"Al1": 2.03, "C2": -0.69, "C6": -0.71, "C10": 0.33, "N14": -1.34, "C15": 0.97, "C16": 0.01, "N20": -1.39, "C21": 0.33}, "work_function_eV": {"clean": 4.6, "with_it": 3.83}, "d_band_centre_of_the_bonded_atoms_when_clean_eV": -3.3, "largest_move_of_a_slab_atom_Å": 0.37, "wavenumbers_cm-1": "76i 50 57 75 94 99 112 119 126 131 138 149 169 176 183 187 207 225 231 288 319 332 534 553 557 558 586 591 631 652 708 786 930 1003 1040 1087 1092 1110 1132 1161 1171 1194 1343 1357 1386 1388 1393 1395 1404 1410 1414 1421 1429 1432 1437 1470 1482 2899 2904 2906 2916 2945 2969 2972 2974 2975 2985 2995 3003 3007 3008 3067", "structure_Å": "Al1 0.00 0.00 2.05; C2 -0.93 -1.27 3.25; H3 -1.24 -2.21 2.76; H4 -1.86 -0.78 3.60; H5 -0.35 -1.52 4.15; C6 0.75 1.60 2.94; H7 1.40 2.24 2.32; H8 -0.10 2.23 3.26; H9 1.31 1.34 3.86; C10 0.66 -4.48 2.04; H11 0.01 -4.84 1.22; H12 1.31 -5.32 2.33; H13 0.01 -4.21 2.88; N14 1.42 -3.34 1.55; C15 2.10 -2.57 2.41; C16 2.56 -3.00 3.77; H17 2.19 -3.99 4.03; H18 3.66 -3.02 3.79; H19 2.22 -2.28 4.53; N20 2.35 -1.37 1.88; C21 3.33 -0.49 2.48; H22 4.36 -0.84 2.28; H23 3.23 0.52 2.06; H24 3.19 -0.40 3.57; Cu(s) -0.37 -0.34 -0.31; Al(s) 1.46 -1.89 0.14"}}, "notes": ["In RPBE the reactant lies above the free molecule at this structure, so that method's rates here mean little.", "No barrier was sought between the gas and its adsorbed state.", "In rev-vdW-DF2, r²SCAN+rVV10, optB88-vdW the top lies below the reactants or the products, so the barrier is only the rise to the higher of those."], "run_times": ["a search for a fragment's poses with the learned potential PET-MAD (96 atoms): 1,177 s on 16 vCPUs (Intel Xeon).", "a search for a step's saddles with the learned potential PET-MAD (96 atoms): 1,140 s on 16 vCPUs (AMD EPYC).", "rev-vdW-DF2 search for a saddle and its ends in our DFT code, with the learned potential PET-MAD choosing the steps (96 atoms): 757 s on 16 vCPUs (AMD EPYC).", "rev-vdW-DF2 relaxation of a slab in our DFT code (72 atoms): 53 s on 16 vCPUs (Intel Xeon).", "rev-vdW-DF2 single point on a slab in our DFT code, with a search for lower electronic states, 3 runs (72 to 96 atoms): 18 to 796 s each on 16 vCPUs (AMD EPYC, Intel Xeon).", "r²SCAN+rVV10 single point on a slab in our DFT code, with a search for lower electronic states, 2 runs (72 to 96 atoms): 123 to 322 s each on 16 vCPUs (AMD EPYC, Intel Xeon).", "optB88-vdW single point on a slab in our DFT code, with a search for lower electronic states, 2 runs (72 to 96 atoms): 32 to 51 s each on 16 vCPUs (AMD EPYC, Intel Xeon).", "RPBE single point on a slab in our DFT code, with a search for lower electronic states, 2 runs (72 to 96 atoms): 27 to 42 s each on 16 vCPUs (AMD EPYC).", "searches for saddles and their ends with a learned potential, and not DFT (96 atoms): 27 s on one shared H100.", "rev-vdW-DF2 force constants of an adsorbate by finite differences in our DFT code, 4 runs (96 atoms): 514 to 1,450 s each on 16 vCPUs (AMD EPYC, Intel Xeon)."]}